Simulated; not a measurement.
{"formula": "Tb3CuSnS7", "space_group": "P6_3", "property": "large polarons", "method": {"name": "r²SCAN, by Fröhlich's model and Feynman's solution of it, from the band masses, the Born charges and the vibrations at Γ", "program": "our DFT code", "known_error": "In our tests on six simple semiconductors and halides, the electrons' coupling lay within 20% of the value that follows from measurements in five (listed by Devreese, arXiv:cond-mat/0004497) and was half of it in CuCl (whose measured phonon we took from memory), and holes, edges of d or f bands and compounds of Pb, Bi or Po weren't tested; none of those tests used our PAW files with 4f in the core."}, "notes": ["Spin–orbit coupling is left out. Where an edge is made of the levels of Sn, other than s levels, it can change that carrier's mass severalfold, and the other values change with the mass.", "With 4f held in the core, the band edges are those of the other electrons, and the real crystal may have a 4f level between them.", "Masses are in electron masses, at the polar phonons' energy from each band edge, and α is the Fröhlich coupling. The model leaves out short-range forces, which can trap a carrier whatever its α.", "Here k is in the reciprocal vectors of the cell that is given.", "The remaining notes are on the crystal's structure and ground state.", "Tb is calculated as trivalent, with its 4f electrons held in the core, so their moment and levels are left out. Its PAW file is pslibrary's, regenerated with an added f projector that was set by agreement with VASP.", "r²SCAN puts Cu's and Ag's filled d levels too high, so such a compound's gap is typically 0.6 to 1.1 eV too narrow, and can close.", "The ground state's values with spin–orbit coupling are our DFT code's without it, plus the changes that VASP finds in r²SCAN, since our DFT code can't add it with our PAW files that hold 4f electrons in the core."], "structure": {"cell": {"a": 9.756, "c": 6.251}, "sites": [["Tb", "6c", 0.1522, 0.3601, 0], ["Cu", "2a", 0, 0, 0.1122], ["Sn", "2b", "1/3", "2/3", 0.4342], ["S", "2b", "1/3", "2/3", 0.815], ["S", "6c", 0.0829, 0.5615, 0.2555], ["S", "6c", 0.1152, 0.2604, 0.5802]], "relaxed_in": "r²SCAN", "starting_structure": "a calculated one from the Materials Project"}, "values": {"electron_frohlich_coupling": 1.4, "electron_polaron_binding_meV": 46, "electron_polaron_mass_m_e": 0.97, "hole_frohlich_coupling": 1.56, "hole_polaron_binding_meV": 51, "hole_polaron_mass_m_e": 1.3, "mean_longitudinal_polar_phonon_meV": 32}, "ground_state": {"method": "r²SCAN", "program": "our DFT code", "energy_above_hull_meV_per_atom": 1, "magnetic_order_without_4f_moments": "none"}, "notes_on_the_results": {"notes": ["ε∞ is 7.13 and ε₀ is 15.2, and 1/ε∞ − 1/ε₀, as a mean over directions, is 0.0745. The longitudinal polar modes that screen most lie between 15 and 46 meV.", "Electrons, at a point near k = (0, 0, 0.35): the conductivity mass is 0.71, and α uses ⟨√m⟩² = 0.82. Summed over the polar modes, α is 1.40, and with a mean phonon of 32 meV the length √(ħ/2mω) is 12.0 Å. The polaron is bound by 46.2 meV, and its mass is 0.97. With the band's anisotropy, the coupling is taken to add to the polaron's mass as α = 1.65 would in a round band. By direction and band, the masses run from about 0.36 to 1.4 or more, so one mass stands for them only roughly.", "Holes, at a point near k = (0, 0, 0.35): the conductivity mass is 0.96, and α uses ⟨√m⟩² = 1.0. Summed over the polar modes, α is 1.56, and with a mean phonon of 32 meV the length √(ħ/2mω) is 10.8 Å. The polaron is bound by 51.2 meV, and its mass is 1.3."]}, "run_times": {"this_property": ["Our DFT code, r²SCAN DFPT Γ-point phonons, permittivity and Born charges with their ground state (24 atoms, 45 k-points, 288-point k-mesh for the field's response in a reduced basis): 32 min on 16 vCPUs (AMD EPYC).", "Our DFT code, r²SCAN single point with band energies (24 atoms, 36 k-points, bands at 64 k-points): 38 s on 16 vCPUs (Intel Xeon).", "Our DFT code, r²SCAN single point with band energies (24 atoms, 36 k-points, bands at 1 k-point): 29 s on 4 vCPUs (Intel Xeon).", "Together these used 8.8 vCPU-hours."]}}